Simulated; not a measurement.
{"formula": "Hf2MnPt9", "space_group": "P4/mmm", "property": "electric field gradients and quadrupole couplings", "method": {"name": "r²SCAN", "program": "dft", "known_error": "These runs use the DFT code's usual PAW data, as the ground state did."}, "notes": ["The gradients are for atoms at rest. Vzz is the tensor's principal value of largest size. A coupling is the size of eQVzz/h, for the isotope's tabulated quadrupole moment Q (Stone, IAEA, INDC(NDS)-0833, 2021). A site's number counts its element's sites in the structure's order.", "Spin–orbit coupling is left out, which can move the gradients at and beside Hf and Pt. In our tests it moved some heavy elements' by next to nothing, and Bi's in Bi₂Se₃ by over half.", "The gradients are those of the magnetic state, whose order, uneven filling of the orbitals or slight distortion can give a site a gradient or an asymmetry that the structure's symmetry forbids. Where it makes a site's atoms differ, the largest is given. An NQR line leaves out the hyperfine field of that order, which would split it.", "The remaining notes are on the crystal's structure and ground state.", "r²SCAN can give a metal moments that are too large, or that the real one lacks, and can choose the wrong order."], "caution": "Some of these results are doubtful; see the notes after them.", "structure": {"cell": {"a": 3.984, "c": 11.896}, "sites": [["Hf", "2g", 0, 0, 0.3277], ["Mn", "1a", 0, 0, 0], ["Pt", "1c", 0.5, 0.5, 0], ["Pt", "2e", 0, 0.5, 0.5], ["Pt", "2h", 0.5, 0.5, 0.3323], ["Pt", "4i", 0, 0.5, 0.1643]], "relaxed_in": "r²SCAN", "starting_structure": "a calculated one from the Alexandria database"}, "values": {"sites": {"Hf": {"Vzz_1e21_V_per_m2": -0.95, "asymmetry": 0.0, "isotope": "177Hf", "quadrupole_coupling_size_MHz": 77.4, "highest_NQR_line_MHz": 16.6}, "Mn": {"Vzz_1e21_V_per_m2": 0.46, "asymmetry": 0.0, "isotope": "55Mn", "quadrupole_coupling_size_MHz": 3.65, "highest_NQR_line_MHz": 1.1}, "Pt1": {"Vzz_1e21_V_per_m2": -1.76, "asymmetry": 0.0, "Vzz_axis": "along c"}, "Pt2": {"Vzz_1e21_V_per_m2": -6.67, "asymmetry": 0.1, "Vzz_axis": "at right angles to c"}, "Pt3": {"Vzz_1e21_V_per_m2": -8.76, "asymmetry": 0.0, "Vzz_axis": "along c"}, "Pt4": {"Vzz_1e21_V_per_m2": -5.58, "asymmetry": 0.29, "Vzz_axis": "at right angles to c"}}}, "ground_state": {"method": "r²SCAN", "program": "dft", "energy_above_hull_meV_per_atom": 0, "magnetic_order": "antiferromagnetic", "kind_of_order_is_decided_in_this_method": false}, "notes_on_the_results": {"notes": ["At Pt1, a coarser mesh of k-points changes the gradient by 12%.", "By Löwdin's projections in the DFT code, Pt2's d orbitals hold 8.97 electrons, and dxy + dx²−y² − (dxz + dyz)/2 − dz² is +0.01, with z along the axis of Vzz; Pt3's d orbitals hold 8.96 electrons, and dxy + dx²−y² − (dxz + dyz)/2 − dz² is 0.00, with z along the axis of Vzz; Pt4's d orbitals hold 8.99 electrons, and dxy + dx²−y² − (dxz + dyz)/2 − dz² is +0.05, with z along the axis of Vzz. These counts move charge from anions to cations, so they compare only between sites with like neighbours, and to about 0.03 electron. A positive imbalance makes Vzz more positive, but uneven p orbitals, which aren't counted, often outweigh it.", "The gradient at Pt1, Pt2, Pt3 and Pt4 is what is left of large parts that cancel.", "At Hf and Mn, a coarser mesh of k-points may change the gradient by up to a quarter, or by 0.04 × 10²¹ V/m² where it is small.", "We haven't compared a gradient at Pt1, Pt2, Pt3 and Pt4 with measurement, so the known error doesn't cover it.", "The remaining notes are on the crystal's structure and ground state.", "The magnetic order is undecided, since the lowest states are too close to rank with confidence."]}, "run_times": {"this_property": ["r²SCAN single point with electric field gradients (24 atoms, 512 k-points, spin-polarised): 2.9 min on 16 vCPUs (Intel Xeon).", "r²SCAN single point with electric field gradients on a coarser k-mesh as a check (24 atoms, 324 k-points, spin-polarised): 15 min on 16 vCPUs (Intel Xeon).", "r²SCAN single point (24 atoms, 324 k-points, spin-polarised): 86 s on 16 vCPUs (AMD EPYC).", "Together these used 5.1 vCPU-hours."]}}